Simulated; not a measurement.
{"formula": "EuNiH3", "space_group": "Pm-3m", "property": "relaxed structure and formation energy", "method": {"name": "r²SCAN", "program": "dft", "known_error": "On compounds other than oxides and halides in our tests, it missed measured formation enthalpies by 0.06 eV per atom and volumes by 1.6% on average. Its competing phases and elements may have used any of our builds. Put on one zero, their energies agreed within 0.13 meV per atom in nine of ten, but about one magnetic run in fifty ended in another state."}, "notes": ["A learned potential took the relaxation's first steps, and DFT finished it. No distortion of lower symmetry was looked for, except any that an order of spins or orbitals brings, so the crystal may be unstable against one.", "The hull is built from a list of measured and predicted phases of these elements, in the same method. Most of those were relaxed by a learned potential and then loosely by DFT, which in a few left the potential's cell as it was.", "In our tests the cohesive energies of 22 transition metals missed by 0.4 eV per atom on average, and a compound carries its elements' errors in proportion.", "The states at the Fermi level are averaged over about 0.1 eV.", "The formation energy leaves out zero-point energy, which matters with so much hydrogen.", "Our list of phases has no other structure of this formula, so none was compared.", "r²SCAN puts Eu's filled 4f levels too high, which narrows the gap of a compound of divalent Eu or closes it, and its volume can be 5% too small.", "r²SCAN can choose the wrong magnetic order in a metal."], "structure": {"cell": {"a": 3.606}, "sites": [["Eu", "1a", 0, 0, 0], ["Ni", "1b", 0.5, 0.5, 0.5], ["H", "3c", 0, 0.5, 0.5]], "relaxed_in": "r²SCAN", "before_relaxation": {"source": "a calculated one from the Open Quantum Materials Database", "space_group": "Pm-3m", "cell": {"a": 3.544}, "sites": [["Eu", "1a", 0, 0, 0], ["Ni", "1b", 0.5, 0.5, 0.5], ["H", "3c", 0, 0.5, 0.5]]}}, "values": {"formation_energy_eV_per_atom": -0.502, "energy_above_hull_meV_per_atom": 20, "cohesive_energy_eV_per_atom": 3.27, "band_gap_eV": 0.0, "states_at_fermi_level_per_eV_per_atom": 0.43, "unenhanced_sommerfeld_coefficient_mJ_per_K2_per_mol_of_atoms": 1.02, "density_g_per_cm3": 7.57, "volume_Å3_per_atom": 9.38, "magnetic_order": "ferromagnetic", "kind_of_order_is_decided_in_this_method": true, "net_moment_μB_per_formula_unit": 6.95, "dimensions_of_bonding": 3, "is_polar": false, "nearest_neighbours_Å": {"Ni–H": 1.8, "Eu–H": 2.55}, "neighbours": {"Eu": "12 H at 2.55 Å, 8 Ni at 3.12 Å and 6 Eu at 3.61 Å [EuH₁₂ cuboctahedron]", "Ni": "6 H at 1.80 Å and 8 Eu at 3.12 Å [NiH₆ octahedron]", "H": "2 Ni at 1.80 Å (180° apart) and 4 Eu at 2.55 Å"}, "shortest_distances_of_other_pairs_Å": {"Ni–Ni": 3.61}, "lowest_mixture_of_other_formulas": [{"formula": "Eu2NiH6", "space_group": "Cmce", "share_of_atoms": 0.9, "formation_energy_eV_per_atom": -0.579, "structure_is_by_analogy": true}, {"formula": "Ni", "share_of_atoms": 0.1}], "energy_above_that_mixture_meV_per_atom": 20}, "notes_on_the_results": {"notes": ["Through its 12 H, Eu shares faces with 6 Eu and 8 Ni, and corners with 12 Eu. Through its 6 H, Ni shares faces with 8 Eu, and corners with 6 Ni (Ni–H–Ni 180°).", "The formation energy is relative to distorted bcc Eu (antiferromagnetic in r²SCAN), ferromagnetic fcc Ni and H₂ molecules.", "The relaxed crystal is itself among the listed phases, one built by analogy with a form of CaNiH₃."]}, "run_times": {"relaxation_and_ground_state": ["The learned potential PET-OMat, first guess at the structure, which DFT may not use (5 atoms): 9 s on 4 vCPUs (AMD EPYC).", "r²SCAN single point, 9 runs (spin-polarised): from 3 s (5 atoms, 256 k-points) to 24 s (10 atoms, 432 k-points, light settings) on 4 vCPUs, summing to 88 s.", "r²SCAN single point, 5 runs (spin-polarised): from 7 s (20 atoms, 216 k-points, light settings) to 31 s (10 atoms, 1,024 k-points) on 16 vCPUs (Intel Xeon), summing to 72 s.", "r²SCAN relaxation (5 atoms, 864 k-points, spin-polarised, 5 steps): 18 s on 4 vCPUs (AMD EPYC).", "r²SCAN single point with band energies (5 atoms, 2,048 k-points, bands at 176 k-points, spin-polarised): 15 s on 4 vCPUs (Intel Xeon).", "Together these used 28 vCPU-minutes."]}}